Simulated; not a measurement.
{"formula": "LaZn2Al", "space_group": "Cmcm", "property": "surface energy and work function", "of": {"face": "(0 0 1)", "termination": "Zn, with LaAl at 1.26 Å beneath it as cut"}, "method": {"name": "r²SCAN on a slab", "program": "dft", "known_error": "In our r²SCAN tests, work functions were 0.2 eV too low on average and up to 0.7 (37 faces of 16 crystals), and five elements' mean surface energies within 21% of measurement; compounds' are untested."}, "notes": ["The surface stress is rough: in our test on one face of a metal, it went from 0.8 to 1.9 N/m with the mesh and the thickness.", "The slab is bare and stoichiometric. A learned potential (PET-OMat) chose its cut and starting positions, from which r²SCAN relaxed it. A reconstruction may have been missed, and no other thickness was tried."], "structure": {"cell": {"a": 4.628, "b": 10.737, "c": 6.643}, "sites": [["La", "4c", 0, 0.1015, 0.25], ["Zn", "8f", 0, 0.3842, 0.0605], ["Al", "4c", 0, 0.8014, 0.25]], "relaxed_in": "r²SCAN", "starting_structure": "a calculated one from the Alexandria database", "slab": {"atoms": 16, "thickness_A": 13.3, "surface_cell": {"a": 4.63, "b": 5.85, "gamma": 66.7}}}, "values": {"surface_energy_J_per_m2": 1.17, "work_function_eV": 3.84, "tensile_surface_stress_averaged_over_directions_N_per_m": 0.9, "outer_atoms_move_out_from_slab_middle_A": {"Zn": -0.18}}, "ground_state": {"method": "r²SCAN", "program": "dft", "energy_above_hull_meV_per_atom": 37, "magnetic_order": "none"}, "notes_on_the_results": {"notes": ["The cut breaks 16.1 La–Zn (3.10 Å), 8.1 La–Al (3.48 Å), 8.1 Zn–Al (2.87 Å), 4.0 La–La (3.97 Å) and 4.0 Zn–Zn (2.61 Å) bonds per nm², for the two new faces together.", "Another cut of this face gives 1.17 J/m², as the mean of its two sides.", "Another cut of this face gives 1.15 J/m², as the mean of its two sides."]}, "run_times": {"this_property": ["The learned potential PET-OMat, first guess at the structure, which DFT may not use (8 atoms): 8 s on 4 vCPUs (Intel Xeon).", "The learned potential PET-OMat, screening and relaxations of candidate slabs, 4 runs (at most 112 atoms): from 34 s (1 face) to 2.4 min (12 faces) on 16 vCPUs (AMD EPYC), summing to 4.5 min.", "r²SCAN relaxation in a fixed cell, 6 runs (cell with vacuum): from 16 s (16 atoms, 64 k-points, 5 steps) to 57 s (32 atoms, 32 k-points, 6 steps) on 16 vCPUs, summing to 2.8 min.", "r²SCAN single point, 10 runs: from 10 s (8 atoms, 1,440 k-points) to 67 s (32 atoms, 72 k-points, cell with vacuum) on 16 vCPUs, summing to 3.8 min.", "Together these used 3.0 vCPU-hours.", "These runs were for 6 cuts of its faces together."]}}